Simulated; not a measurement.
{"formula": "Pd3Tl", "space_group": "I4/mmm", "property": "relaxed structure and formation energy", "method": {"name": "r²SCAN", "program": "dft", "known_error": "On alloys and other crystals with few anions or none in our tests, it missed measured formation enthalpies by 0.05 eV per atom and volumes by 1.5% on average. Its competing phases and elements may have used one too. Put on one zero, their energies agreed within 0.13 meV per atom in nine of ten, but about one magnetic run in fifty ended in another state."}, "notes": ["A learned potential took the relaxation's first steps, and DFT finished it. No distortion of lower symmetry was looked for, except any that an order of spins or orbitals brings, so the crystal may be unstable against one.", "The values with spin–orbit coupling rest on a further run, with no atom moved. All the others leave it out.", "The hull is built from a list of measured and predicted phases of these elements, in the same method. Most of those were relaxed by a learned potential and then loosely by DFT, which in a few left the potential's cell as it was.", "In our tests the cohesive energies of 22 transition metals missed by 0.4 eV per atom on average, and a compound carries its elements' errors in proportion.", "Without spin–orbit coupling, which lowers free atoms of Tl, Pb, Bi and Po, the cohesive energy is too high.", "The states at the Fermi level are averaged over about 0.1 eV.", "A label such as Pd1 counts that element's sites, in the structure's order.", "The formation energy is relative to fcc Pd (ferromagnetic in r²SCAN, unlike the real metal; the moments lower it by about 10 meV per atom) and hcp Tl.", "The relaxed crystal is itself among the listed phases, one from the Materials Project."], "structure": {"cell": {"a": 4.174, "c": 7.585}, "sites": [["Pd", "2a", 0, 0, 0], ["Pd", "4d", 0, 0.5, 0.25], ["Tl", "2b", 0, 0, 0.5]], "relaxed_in": "r²SCAN", "before_relaxation": {"source": "a calculated one from the Materials Project", "space_group": "I4/mmm", "cell": {"a": 4.181, "c": 7.592}, "sites": [["Pd", "2a", 0, 0, 0], ["Pd", "4d", 0, 0.5, 0.25], ["Tl", "2b", 0, 0, 0.5]]}}, "values": {"formation_energy_eV_per_atom": -0.243, "energy_above_hull_meV_per_atom": 6, "cohesive_energy_eV_per_atom": 3.84, "band_gap_eV": 0.0, "states_at_fermi_level_per_eV_per_atom": 0.33, "unenhanced_sommerfeld_coefficient_mJ_per_K2_per_mol_of_atoms": 0.79, "density_g_per_cm3": 13.16, "volume_Å3_per_atom": 16.52, "magnetic_order": "none", "formation_energy_with_spin_orbit_eV_per_atom": -0.248, "band_gap_with_spin_orbit_eV": 0.0, "states_at_fermi_level_with_spin_orbit_per_eV_per_atom": 0.34, "dimensions_of_bonding": 3, "is_polar": false, "nearest_neighbours_Å": {"Pd–Pd": 2.82, "Pd–Tl": 2.82}, "neighbours": {"Pd1": "8 Pd at 2.82 Å and 4 Tl at 2.95 Å [cuboctahedron]", "Pd2": "8 Pd (4 at 2.82 and 4 at 2.95 Å) and 4 Tl at 2.82 Å [cuboctahedron]", "Tl": "12 Pd (8 at 2.82 and 4 at 2.95 Å) [cuboctahedron]"}, "lowest_mixture_of_other_formulas": [{"formula": "Pd5Tl2", "space_group": "Pnma", "share_of_atoms": 0.7, "formation_energy_eV_per_atom": -0.242, "structure_is_by_analogy": true}, {"formula": "Pd5Tl", "space_group": "C2/m", "share_of_atoms": 0.3, "formation_energy_eV_per_atom": -0.161, "structure_is_from": "Alexandria"}], "energy_above_that_mixture_meV_per_atom": -25}, "measured": ["Measured: volume 16.11 Å³/atom (diffraction)."], "notes_on_the_results": {"notes": ["The crystal lies 6 meV per atom above another structure of this formula, one from the Materials Project in space group I4/mmm too but with its atoms arranged differently. That structure has a formation energy of −0.248 eV per atom and 16.5 Å³ per atom, and is listed with 8 atoms in its primitive cell. On its own mesh of k-points, that structure's gap is zero in r²SCAN.", "No lower state came from starting with parallel spins."]}, "run_times": {"relaxation_and_ground_state": ["r²SCAN single point, 4 runs (4 atoms): from 6 s (600 k-points, light settings) to 9 s (600 k-points, spin-polarised, light settings) on 4 vCPUs (AMD EPYC), summing to 29 s.", "r²SCAN relaxation (4 atoms, 600 k-points, 4 steps): 9 s on 4 vCPUs (AMD EPYC).", "r²SCAN relaxation (4 atoms, 3,456 k-points, 6 steps): 11 s on 16 vCPUs (AMD EPYC).", "r²SCAN single point with band energies (4 atoms, 800 k-points, bands at 301 k-points): 10 s on 4 vCPUs (AMD EPYC).", "r²SCAN single point with density of states (4 atoms, 2,000 k-points): 12 s on 4 vCPUs (AMD EPYC).", "r²SCAN+SOC single point with density of states (4 atoms, 2,000 k-points): 13 s on 16 vCPUs (AMD EPYC).", "Together these used 10 vCPU-minutes."]}}